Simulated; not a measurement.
{"formula": "RbPuGe2Cl8", "space_group": "P-1", "property": "effective masses", "method": {"name": "r²SCAN+rVV10 without spin–orbit coupling or phonons, as the bare bands' conductivity masses, averaged over each edge's carriers at 300 K", "program": "The DFT code and BoltzTraP2 26.3.1"}, "notes": ["A carrier's mass is the harmonic mean over directions.", "The distance to the next band is the least at one k-point, among the states within 0.1 eV of the edge.", "A density-of-states mass is that of one band with both spins which would hold as many carriers.", "The moments are held in their order, which a real crystal may have lost at 300 K. Another order, even of nearly the same energy, can halve or double a heavy mass.", "Values are capped at 50 mₑ. A heavier mass is only rough, and the interpolation's noise can make it far too light.", "In reality an actinide's 5f bands are much changed by spin–orbit coupling and by correlation, which are left out, so the figures for any edge that is made of them are only a rough guide.", "Coordinates of k are in the reciprocal axes of the conventional cell.", "The remaining notes are on the crystal's structure and ground state.", "A partly filled 5f shell has several states in r²SCAN, and a calculation can end in one that is up to 0.1 eV per atom above the lowest, with another gap and another ranking of the magnetic orders.", "r²SCAN puts the filled 5f levels of plutonium too high and the empty ones too low, so the real gap may be much wider than r²SCAN's, as it was by 1.5 to 2 eV in our tests of three dioxides.", "With spin–orbit coupling a gap in r²SCAN+rVV10 is usually too narrow, so it needn't be nearer the real one than the gap without.", "r²SCAN+rVV10 can choose the wrong magnetic order, or give one to a crystal that really has none."], "caution": "Some of these results are doubtful; see the notes after them.", "values": {"electron_mass_mₑ": 27, "electron_masses_by_direction_mₑ": {"at 14° from [1−10]": 12, "at 20° from [110]": "over 50", "at 2° from the normal to the ab plane": "over 50"}, "electron_density_of_states_mass_mₑ": 12, "effective_density_of_conduction_states_at_300_K_per_cm3": 1e+21, "conduction_bottom_at": "zone-boundary point k = (0.5, 0.5, 0.5)", "distance_to_the_next_conduction_band_of_its_spin_eV": 0.02, "distance_to_the_conduction_bottom_of_the_other_spin_eV": 1.46, "hole_mass_mₑ": "over 50", "hole_masses_by_direction_mₑ": {"at 6° from the normal to the bc plane": "over 50", "at 24° from the normal to the ac plane": "over 50", "at 10° from [011]": "over 50"}, "hole_density_of_states_mass_mₑ": 19, "effective_density_of_valence_states_at_300_K_per_cm3": 2.1e+21, "valence_top_at": "zone-boundary point k = (0, 0.5, 0)", "distance_to_the_next_valence_band_of_its_spin_eV": 0.19, "distance_to_the_valence_top_of_the_other_spin_eV": 1.35}, "structure": {"cell": {"a": 5.978, "b": 6.698, "c": 9.2, "alpha": 82.41, "beta": 86.3, "gamma": 88.11}, "sites": [["Rb", "1a", 0, 0, 0], ["Pu", "1b", 0, 0, 0.5], ["Ge", "2i", 0.4875, 0.4827, 0.2567], ["Cl", "2i", 0.2412, 0.8337, 0.2899], ["Cl", "2i", 0.2585, 0.346, 0.4695], ["Cl", "2i", 0.2774, 0.8574, 0.7159], ["Cl", "2i", 0.2496, 0.3956, 0.0921]], "relaxed_in": "r²SCAN+rVV10", "starting_structure": "a calculated one from the Alexandria database"}, "ground_state": {"method": "r²SCAN+rVV10", "program": "dft", "energy_above_hull_meV_per_atom": 83, "magnetic_order": "ferromagnetic", "kind_of_order_is_decided_in_this_method": false}, "notes_on_the_results": {"notes": ["Electrons, whose edge lies at the zone-boundary point k = (0.5, 0.5, 0.5): 11.6 mₑ at 14° from [1−10], 51 at 20° from [110] and 160 at 2° from the normal to the ab plane, with a harmonic mean of 26.7. Their density-of-states mass, that of one band with both spins which would hold as many carriers as all their valleys do, is 11.8 mₑ. At the edge's own wavevector, the next band of its spin lies 0.03 eV higher. Among the states within 0.1 eV of the edge, that vertical distance falls to about 0.02 eV. The other spin's edge lies about 1.46 eV higher.", "The valence band comes within 0.02 eV of its top at the zone-boundary point k = (0.5, 0.5, 0.5) too.", "Holes, whose edge lies at the zone-boundary point k = (0, 0.5, 0): 810 mₑ at 6° from the normal to the bc plane, 2100 at 24° from the normal to the ac plane and 7000 at 10° from [011], with a harmonic mean of 1600. Their band comes within 0.02 eV of that edge at the zone-boundary point k = (0.5, 0.5, 0.5), where the gap counts as direct. Their density-of-states mass, that of one band with both spins which would hold as many carriers as all their valleys do, is 19.3 mₑ. At the edge's own wavevector, the next band of its spin lies 0.19 eV lower. Among the states within 0.1 eV of the edge, that vertical distance is no smaller. The other spin's edge lies about 1.35 eV lower.", "HSE06 puts the conduction bottom at zone-boundary point k = (0.5, 0.5, 0), so the electrons' masses may differ from these.", "HSE06 puts the valence top at zone-boundary point k = (0, 0.5, 0.5), so the holes' masses may differ from these.", "The gap of these bands, 1.07 eV, is well under HSE06's, 3.31, so their edges may be other states than the real ones, or have other shapes.", "The remaining notes are on the crystal's structure and ground state.", "The ground state's moments on plutonium are the spins alone, without the orbital moments that spin–orbit coupling brings. The real moments on plutonium, and their order, may be quite different, or they may vanish.", "The magnetic order is undecided, since the lowest states are too close to rank with confidence."], "on_the_method": {"known_error": "We have no test on magnets or on bands as narrow as its electrons' and holes', whose masses depend strongly on the functional, and whose real carriers often hop as small polarons."}}, "run_times": {"this_property": ["r²SCAN+rVV10 single point with band energies, 4 runs (12 atoms, 120 k-points, spin-polarised): from 11 min (bands at 320 k-points) to 11 min (bands at 74 k-points) on 16 vCPUs (Intel Xeon), summing to 44 min.", "BoltzTraP2, band interpolation and Boltzmann transport (12 atoms, 5 bands, 337 irreducible k-points): 3 s on 4 vCPUs (AMD EPYC).", "Together these used 12 vCPU-hours."]}}